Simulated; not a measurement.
{"compound": "Fe(C16H21N)", "formula": "C16H21FeN", "g_per_mol": 283.2, "ligands_with_charges_guessed_from_their_bond_lengths": {"C16H21N": "CCCCN(Cc1ccc[cH-]1)C[c-]1cccc1, bound by 10 C"}, "crystal": "The start is a measured structure (at 115 K, Dwadnia et al., 2013, doi:10.1021/om400317s; COD 4081496). As it's used here, it's in P2_1/c and is made of molecules, with 4 C16H21FeN in a primitive cell.", "method": "Plane-wave PAW DFT in VASP 6.6.1, at 520 eV, without spin–orbit coupling. rev-vdW-DF2 relaxed the crystal, with its cell and in its starting symmetry unless a mode at Γ proved clearly unstable, and the free molecule. r²SCAN-D4, r²SCAN+rVV10 and, in all but the dearest crystals, PBE0-D4 are single points on those structures. The compound is taken to stay this crystal and to evaporate whole: melting, other crystal forms, the loss of a ligand and decomposition weren't calculated, so a value doesn't show that it can be sublimed. Each molecule is in a cube that keeps it over 9 Å from its images, with a dipole correction. The crystal's k-mesh is 3×2×1 for its energies, in a primitive cell of 5.7×11.7×20.4 Å, and repeats over at least 10.5 Å for its relaxation. PBE0's exact exchange is cut off at 7 Å in both phases. No larger or smaller molecule was tried in the vapour. Its vibrations weren't calculated, so it has no vapour pressure, and the crystal's stability is untested.", "known_errors": ["In a check against measurements, rev-vdW-DF2 met our marks for enthalpies and temperatures, but missed our mark for changes between like compounds. They're mostly halides, carbonyls, cyclopentadienyls and β-diketonates, with no amide or alkoxide. Some vibrations, single points and gases' shapes were redone after its first scores.", "On 69 measured crystals the enthalpy's mean error was 13% in rev-vdW-DF2, 13% in r²SCAN-D4, 19% in r²SCAN+rVV10 and 11% in PBE0-D4, with biases of +8%, +3%, +17% and +3%. Part of that is the measurements', as two of one compound differ by 13% on average, in the 39 that have several. In rev-vdW-DF2 the change between 92 like pairs was off by 14 kJ/mol (81% of its mean size), with the right sign in 40 of the 53 changes of 10 kJ/mol or more.", "On 29, the kelvins at which a measured pressure is reached were off by 8%, 12%, 8% and 12%, in that order of methods, and the pressures by a mean 1.0, 1.6, 1.0 and 1.7 powers of ten. For the 16 metal-organics, hypothetical packings included, log10 of the calculated pressure over the measured one averaged +1.2, +1.9, +0.1 and +2.4, and 9 M(acac)3's entropies of sublimation were 12 to 20% too high, which r²SCAN+rVV10's high enthalpies offset.", "Hypothetical packings were off by 24% in 25 enthalpies and 15% in 6 temperatures, in rev-vdW-DF2. The worst temperature, ZrBr4's, was off by -44%.", "A second DFT program, our DFT code, repeated 44 early crystals' static energies on the same structures. It differed by a mean 1.5% in r²SCAN+rVV10, but was always lower in rev-vdW-DF2: by 4 to 7% for compounds with carbon, and by up to 18% for halides.", "In small crystals, 680 eV (six tested) or finer grids (five) moved the static energies by 0.6% at most. Another 3 Å on the least vacuum and the mesh's least repeat (eleven) moved them by up to 0.3%, or 2% in SbI3. A larger cell for the vibrations moved six crystals' entropies by up to 1.6%, and their lowest optical modes by up to 7%, but in 39 whose first cell had forces of over 0.04 eV/Å it moved the entropy by up to 6%, and in 17 of those a low mode by 10 to 58%. ", "For a random 30 early molecules of over 35 atoms, a longer search of the gas's shapes, from another seed, gained at most 0.6 kJ/mol (0.3% of the static energy). "], "spin": {"net_unpaired_electrons": "0", "about": "No other spin of the crystal's own molecule was calculated."}, "sublimation": [{"change": "Fe(C16H21N), crystal → Fe(C16H21N), gas", "static_energy_kJ_per_mol": {"rev-vdW-DF2": 114.1, "r²SCAN-D4": 102.8, "r²SCAN+rVV10": 119.5, "PBE0-D4": 99.1, "range": "20.4 kJ/mol, 19% of their mean size"}, "enthalpy_at_298_K_kJ_per_mol_guessed_as_2RT_less": {"rev-vdW-DF2": 109.2, "r²SCAN-D4": 97.9, "r²SCAN+rVV10": 114.6, "PBE0-D4": 94.1, "range": "20.5 kJ/mol, 20% of their mean size"}}], "parts_of_the_first_static_energy_kJ_per_mol": {"parting_the_rigid_molecules_in_rev-vdW-DF2": 119.5, "their_relaxing_in_the_gas_in_rev-vdW-DF2": -5.4, "the_D4_term_of_r²SCAN-D4": 66.2, "the_D4_term_of_PBE0-D4": 105.6}, "in_rev-vdW-DF2": {"mean_bonds_Å": {"measured": {"Fe–C": 2.037}, "relaxed_crystal": {"Fe–C": 2.028}, "gas": {"Fe–C": 2.024}}, "crystal": {"density_g_per_cm3": 1.408, "short_contacts_between_molecules_Å": {"N···H": 2.44, "C···H": 2.67, "H···H": 2.24, "Fe···C": 4.16}, "space_group": "P2_1/c", "hall_symbol": "-P 2ybc", "cell_Å_and_degrees": [5.689, 20.366, 12.032, 90.0, 106.64, 90.0], "fractional_sites": "Fe 0.9292 0.3735 0.5280; N 0.6263 0.2321 0.4900; C 0.2653 0.0342 0.6364; C 0.5086 0.1672 0.4647; C 0.6316 0.2624 0.3792; C 0.8756 0.2265 0.5704; C 0.2919 0.0741 0.5333; C 0.4749 0.1307 0.5699; C 0.7170 0.4455 0.4285; C 0.9213 0.4300 0.3858; C 0.0374 0.3955 0.7013; C 0.2465 0.3816 0.6613; C 0.5793 0.3865 0.4280; C 0.9101 0.3613 0.3593; C 0.8788 0.3394 0.6772; C 0.2175 0.3167 0.6124; C 0.6998 0.3337 0.3865; C 0.9873 0.2906 0.6204; H 0.4432 0.0132 0.6862; H 0.1342 0.9935 0.6082; H 0.2003 0.0654 0.6966; H 0.6115 0.1350 0.4193; H 0.3265 0.1753 0.4020; H 0.4467 0.2559 0.3180; H 0.7614 0.2351 0.3421; H 0.0006 0.2022 0.5262; H 0.8639 0.1939 0.6416; H 0.1115 0.0942 0.4839; H 0.3505 0.0417 0.4722; H 0.4102 0.1653 0.6258; H 0.6508 0.1105 0.6243; H 0.6758 0.4938 0.4570; H 0.0604 0.4645 0.3763; H 0.0044 0.4408 0.7425; H 0.4000 0.4146 0.6669; H 0.4176 0.3816 0.4587; H 0.0434 0.3334 0.3288; H 0.7009 0.3354 0.6932; H 0.3422 0.2917 0.5718"}, "gas": {"Fe(C16H21N)": {"search": "The learned potential OrbMol-v2 relaxed 32 shaken starts, with any groups turned, and no other isomer tried. DFT relaxed the shape that it has in the crystal's start, and the potential's lowest. The second ended lower, by 2.8 kJ/mol.", "ligand_atoms_at_bonding_distance": "Fe has 10 C", "dipole_D": 0.69, "structure_Å": "Fe 1.108 0.951 -0.378; N -1.538 -0.973 -0.068; C -2.611 -1.855 3.111; C -2.728 -1.825 0.035; C -1.892 0.365 -0.569; C -0.493 -1.608 -0.888; C -1.850 -2.845 2.229; C -2.511 -3.093 0.868; C 0.829 2.673 0.688; C 0.864 2.956 -0.717; C 2.772 -0.063 0.238; C 2.830 0.181 -1.173; C -0.222 1.727 0.924; C -0.165 2.184 -1.348; C 1.572 -0.797 0.514; C 1.665 -0.404 -1.769; C -0.832 1.402 -0.339; C 0.867 -0.995 -0.726; H -2.620 -0.849 2.664; H -2.146 -1.771 4.105; H -3.657 -2.171 3.257; H -3.119 -2.107 -0.973; H -3.515 -1.219 0.512; H -2.815 0.668 -0.047; H -2.135 0.330 -1.659; H -0.778 -1.584 -1.968; H -0.445 -2.669 -0.598; H -1.754 -3.811 2.753; H -0.825 -2.471 2.068; H -1.919 -3.833 0.303; H -3.503 -3.558 1.016; H 1.494 3.089 1.441; H 1.558 3.628 -1.218; H 3.501 0.267 0.975; H 3.613 0.723 -1.699; H -0.478 1.273 1.880; H -0.381 2.151 -2.415; H 1.213 -1.095 1.497; H 1.396 -0.369 -2.824"}}}, "run_times": ["r²SCAN single point on a molecule, to choose its spin, in VASP (39 atoms): 98 s on 16 vCPUs (AMD EPYC).", "rev-vdW-DF2 relaxation of a crystal and its cell in VASP (156 atoms): 2,206 s on 16 vCPUs (Intel Xeon).", "single points on a crystal, up to r²SCAN+rVV10, in VASP (156 atoms): 993 s on 16 vCPUs (AMD EPYC).", "single points on a crystal, up to PBE0, in VASP (156 atoms): 7,965 s on 32 vCPUs (AMD EPYC).", "rev-vdW-DF2 single point on a molecule in its crystal's shape, in VASP (39 atoms): 145 s on 16 vCPUs (AMD EPYC).", "a search of a molecule's shapes, with the learned potential OrbMol-v2 (39 atoms): 198 s on 8 vCPUs (AMD EPYC).", "rev-vdW-DF2 relaxation of a molecule in VASP, 2 runs (39 atoms): 505 to 1,625 s each on 16 vCPUs (AMD EPYC).", "single points on a molecule, up to r²SCAN+rVV10, in VASP (39 atoms): 442 s on 16 vCPUs (AMD EPYC).", "single points on a molecule, up to PBE0, in VASP (39 atoms): 287 s on 16 vCPUs (AMD EPYC)."]}